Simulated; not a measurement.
{"formula": "FeRuO4", "space_group": "P2_1/c", "property": "magnetic ordering temperature, exchange couplings and magnons", "method": {"name": "r²SCAN linear response, with a classical Monte Carlo", "program": "The DFT code and UppASD 6.0.2"}, "notes": ["These values belong to the calculated collinear order, which may well not be the real one, and another order would have others.", "The spins are turned slightly, with all the electrons free to relax, and the energy is mapped on E = −Σ J e·e over pairs of unit vectors, so a positive J favours parallel spins.", "The response leaves out the U with which the crystal was relaxed.", "The model leaves out anisotropy, which can hold a collinear order against a small gain.", "The Curie–Weiss temperature is much rougher than an ordering temperature, and can have the wrong sign where couplings compete.", "A coupling's neighbours are the number of such pairs that an atom of its first site has, on average.", "An element's sites are numbered as they come in the structure.", "The remaining notes are on the crystal's structure and ground state.", "r²SCAN+U can choose the wrong magnetic order, or give one to a crystal that really has none."], "caution": "Some of these results are doubtful; see the notes after them.", "structure": {"cell": {"a": 5.486, "b": 4.571, "c": 5.484, "beta": 113.27}, "sites": [["Fe", "2a", 0, 0, 0], ["Ru", "2d", 0.5, 0, 0.5], ["O", "4e", 0.1616, 0.1924, 0.3592], ["O", "4e", 0.3539, 0.7064, 0.6623]], "relaxed_in": "r²SCAN+U (U = 2.5 eV on Fe)", "starting_structure": "a calculated one from the Alexandria database"}, "values": {"neel_temperature_K": null, "mean_field_temperature_K": null, "curie_weiss_temperature_K": -835, "model_keeps_the_order": false, "magnon_bandwidth_meV": null, "mean_spins_with_what_they_induce_μB": {"Fe": 4.51, "Ru": 2.38}, "chief_couplings": [{"pair": "Fe–Ru", "distance_Å": 3.02, "neighbours": 2, "spins": "parallel", "J_meV": -33.0}, {"pair": "Fe–Ru", "distance_Å": 3.57, "neighbours": 2, "spins": "opposed", "J_meV": -57.3}, {"pair": "Fe–Ru", "distance_Å": 3.57, "neighbours": 2, "spins": "opposed", "J_meV": -17.9}, {"pair": "Fe–Fe", "distance_Å": 3.57, "neighbours": 4, "spins": "opposed", "J_meV": -11.1}, {"pair": "Fe–Fe", "distance_Å": 5.56, "neighbours": 4, "spins": "opposed", "J_meV": 5.8}, {"pair": "Fe–Fe", "distance_Å": 6.03, "neighbours": 2, "spins": "parallel", "J_meV": 6.6}, {"pair": "Ru–Ru", "distance_Å": 3.57, "neighbours": 4, "spins": "opposed", "J_meV": -16.8}, {"pair": "Ru–Ru", "distance_Å": 5.56, "neighbours": 4, "spins": "opposed", "J_meV": 3.1}]}, "ground_state": {"method": "r²SCAN+U", "program": "dft", "energy_above_hull_meV_per_atom": 0, "magnetic_order": "antiferromagnetic"}, "notes_on_the_results": {"notes": ["In this calculation it has a gap of only 0.09 eV. That is judged on a k-mesh, between whose points so narrow a gap may close. The moments on O1 (0.19 μB) and O2 (0.13 μB) count as induced, and not as spins. Induced moments are by Hirshfeld's partitioning.", "All of one atom's couplings add up to: Fe +104, Ru +155 meV. In such a sum each counts as positive where it favours this order. The model fades them out between 7 and 14 Å, and each sum is of the faded ones, though the chief couplings are given whole. In the model, parallel spins lie 194 meV per spin above this order, with the structure held.", "Cooled in UppASD, the model ends in another collinear order, 38 meV per spin below this order. That gain is 37.2% of the cooled state's energy. In that state the Fe–Ru pairs at 3.02 Å that are parallel in this order have a mean cosine of −1.00, and the Ru–Ru pairs at 3.57 Å that are opposed in this order have a mean cosine of +1.00.", "In a classical Monte Carlo (UppASD) the cooled state orders at 540 K, against 798 K in mean field. Since that state isn't the collinear order that was calculated, neither of its temperatures is given as a value. Couplings from small turns may not hold so far from the calculated order, so they suggest only that turning some spins would lower it.", "The response is on a k-mesh of 756 points, with a smearing of 0.1 eV. The DFT code warned that this smearing is too wide for a gap on that mesh, so the couplings may be far from those at 0 K.", "With the same couplings, quantum spins that all had one S would have mean-field and Curie–Weiss temperatures (S + 1)/S times as large as these classical ones. But the model's moments differ in size, and if the real spins do too, no such factor holds.", "For Cr, Mn, Fe and Ni, r²SCAN's couplings are usually too strong (judging by Alaei et al., arXiv:2504.15764). Classical spins order too low, which partly hides that in the temperature.", "The remaining notes are on the crystal's structure and ground state.", "The crystal has moments on Ru, which has no U, and in our tests on such compounds the gap in r²SCAN+U was typically a third of HSE06's.", "The ground state leaves out spin–orbit coupling, which is strong on Ru, and can change or remove the moments, and with them the order and any gap."]}, "run_times": {"this_property": ["r²SCAN single point (12 atoms, 120 k-points, spin-polarised, light settings): 14 s on 16 vCPUs (AMD EPYC).", "r²SCAN single point with exchange couplings (12 atoms, 756 k-points, spin-polarised): 13 min on 16 vCPUs (Intel Xeon).", "UppASD, classical Heisenberg Monte Carlo temperature scan with the model's ground state (4 spins and 744 couplings per cell, supercells of some thousands of spins): 4.3 min on 2 vCPUs (AMD EPYC).", "Together these used 3.6 vCPU-hours."]}}